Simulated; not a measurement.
{"formula": "Mn3VTe8", "space_group": "R-3m", "property": "band gap", "method": {"name": "HSE06, without phonons or spin–orbit coupling", "program": "dft", "known_error": "In our tests HSE06 left no gap in two magnets that are measured to have one of about 1 eV or more."}, "notes": ["The calculation keeps the crystal's symmetry, so it could miss a gap that needs orbitals or charges to order, or atoms to pair.", "The remaining notes are on the crystal's structure and ground state.", "r²SCAN+rVV10 can give a metal moments that are too large, or that the real one lacks, and can choose the wrong order."], "caution": "Some of these results are doubtful; see the notes after them.", "structure": {"cell": {"a": 7.64, "c": 19.168}, "sites": [["Mn", "9d", 0.5, 0, 0.5], ["V", "3b", 0, 0, 0.5], ["Te", "6c", 0, 0, 0.2477], ["Te", "18h", 0.1666, 0.8334, 0.0847]], "relaxed_in": "r²SCAN+rVV10", "starting_structure": "a calculated one from the Alexandria database"}, "values": {"band_gap_eV": 0.0}, "ground_state": {"method": "r²SCAN+rVV10", "program": "dft", "energy_above_hull_meV_per_atom": 30, "band_gap_eV": 0.0, "band_gap_with_spin_orbit_eV": 0.0, "magnetic_order": "ferromagnetic", "kind_of_order_is_decided_in_this_method": false}, "notes_on_the_results": {"notes": ["Neither spin has a gap at the Fermi level in HSE06.", "HSE06's state is the lower of two that were found with the d or f orbitals filled differently, by 9 meV per atom.", "The remaining notes are on the crystal's structure and ground state.", "The magnetic order is undecided, since the lowest states are too close to rank with confidence."]}, "run_times": {"this_property": ["HSE06 single point with band energies (12 atoms, 4×4×4 k-mesh, bands at 2 k-points, spin-polarised): 2.0 min on 16 vCPUs (AMD EPYC).", "HSE06 single point with band energies (12 atoms, 4×4×4 k-mesh, bands at 2 k-points, spin-polarised): 96 s on 32 vCPUs (AMD EPYC).", "PBEsol+U single point, 4 runs (12 atoms, 2×2×2 k-mesh, spin-polarised): 7 to 11 s each on 4 vCPUs (AMD EPYC), summing to 35 s.", "PBEsol+U search for the lowest filling of the orbitals (12 atoms, 2×2×2 k-mesh, spin-polarised, light settings): 12 s on 4 vCPUs (AMD EPYC).", "Together these used 87 vCPU-minutes."]}}